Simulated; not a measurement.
{"formula": "MoSeS", "space_group": "P-6m2", "property": "vacancy", "of": {"defect": "S vacancy", "charge": 0}, "method": {"name": "r²SCAN+rVV10 supercell, relaxed in a fixed cell", "program": "dft", "known_error": "In 25 pure metals the vacancy's energy was 0.3 eV from the measured one on average and up to 1.1 eV off, and five vacancies other than O's in compounds with a gap were 0.2 to 1.1 eV too low; no alloy or metallic compound was checked, and of magnetic compounds only two oxides, whose O vacancies were 0.3 and 0.9 eV too high."}, "notes": ["It is in a supercell of 72 atoms that repeats every 11.2 Å.", "In the compound the chemical potential of S is at most its element's, and wherever it is lower, the vacancy costs less by as much.", "Only the neutral defect was calculated, though in a crystal with a gap a charged one may cost less."], "caution": "The crystal's structure or ground state is in some doubt; see the notes after the results.", "structure": {"cell": {"a": 3.237, "c": 12.766}, "sites": [["Mo", "1a", 0, 0, 0], ["Mo", "1d", "1/3", "2/3", 0.5], ["Se", "2g", 0, 0, 0.3683], ["S", "2h", "1/3", "2/3", 0.1204]], "relaxed_in": "r²SCAN+rVV10", "starting_structure": "a calculated one from the Alexandria database"}, "values": {"formation_energy_with_its_atom_put_in_its_element_eV": 3.36, "the_same_with_no_atom_moved_eV": 3.49, "element_as": "orthorhombic S₈ (space group Fddd)", "change_of_net_moment_muB": 0.0}, "ground_state": {"method": "r²SCAN+rVV10", "program": "dft", "energy_above_hull_meV_per_atom": 13, "magnetic_order": "none"}, "notes_on_the_results": {"notes": ["Relaxing moves the nearest atoms: 3 Mo by 0.02 Å inwards.", "The crystal's gap in r²SCAN+rVV10 is 0.65 eV, and the vacancy leaves 4.0 empty states in it, about 0.4 eV above the valence band. Its filled levels lie in the valence band or near it, so any electrons that it frees lie that low, which doesn't rule out a deep donor.", "A learned potential (PET-OMat) gave DFT its first guess, and found no other low minimum by pushing the atoms around this vacancy.", "The remaining notes are on the crystal's structure and ground state.", "At its size, the gap in r²SCAN+rVV10 is typically 20 to 40% too narrow, by our tests, and can be under half the real one."]}, "run_times": {"this_property": ["The learned potential PET-OMat, relaxations of a supercell with a vacancy (71 atoms, 1 defect position): 46 s on 16 vCPUs (AMD EPYC).", "r²SCAN+rVV10 relaxation in a fixed cell, 2 runs (2×2×2 k-mesh): 29 s (72 atoms, 4 steps) and 34 s (71 atoms, 5 steps) on 16 vCPUs (AMD EPYC).", "r²SCAN+rVV10 single point, 4 runs (71 atoms): from 21 s (2×2×2 k-mesh) to 76 s (2×2×2 k-mesh, spin-polarised) on 16 vCPUs, summing to 3.4 min.", "r²SCAN+rVV10 single point, 2 runs (6 atoms): 7 s (96 k-points) and 10 s (576 k-points) on 4 vCPUs (AMD EPYC).", "Together these used 84 vCPU-minutes.", "Its runs, timed or not, include those on the perfect crystal, but not any shared ones behind its element's energy."]}}